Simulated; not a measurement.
{"formula": "RuPd4Al5", "space_group": "P4/mmm", "property": "Mössbauer parameters", "of": {"nucleus": "99Ru"}, "method": {"name": "r²SCAN", "program": "dft", "known_error": "In our tests its isomer shifts missed 11 measured ones by 0.06 mm/s on average, of a range of 1.9."}, "notes": ["The parameters are for atoms at rest. Velocities are for the γ ray of 89.4 keV. The coupling is eQVzz, for the excited level's tabulated quadrupole moment Q of +231 mb (Stone, IAEA, INDC(NDS)-0833, 2021).", "The isomer shift is against Ru metal, from the density at the nucleus by a straight line that is fitted to the measured shifts of 11 sites. Four of those are complex ions, which we calculated in salts of our own choice. We haven't compared this nucleus's calculated couplings with measured ones."], "values": {"sites": {"Ru": {"isomer_shift_mm_per_s": -0.45, "quadrupole_coupling_mm_per_s": 0.31, "Vzz_1e21_V_per_m2": 4.03, "asymmetry": 0, "Vzz_axis": "along c"}}}, "structure": {"cell": {"a": 3.042, "c": 15.118}, "sites": [["Ru", "1a", 0, 0, 0], ["Pd", "2g", 0, 0, 0.1974], ["Pd", "2g", 0, 0, 0.3966], ["Al", "1d", 0.5, 0.5, 0.5], ["Al", "2h", 0.5, 0.5, 0.0917], ["Al", "2h", 0.5, 0.5, 0.2979]], "relaxed_in": "r²SCAN", "starting_structure": "a calculated one from the Alexandria database"}, "ground_state": {"method": "r²SCAN", "program": "dft", "energy_above_hull_meV_per_atom": 27, "magnetic_order": "none"}, "notes_on_the_results": {"notes": ["By Löwdin's projections, Ru's d orbitals hold 7.70 electrons, and dxy + dx²−y² − (dxz + dyz)/2 − dz² is −0.08, with z along the axis of Vzz. These counts move charge from anions to cations, so they compare only between sites with like neighbours, and to about 0.03 electron. A positive imbalance makes Vzz more positive, but uneven p orbitals, which aren't counted, often outweigh it."]}, "run_times": {"this_property": ["r²SCAN single point with electric field gradients (10 atoms, 2,888 k-points): 7 s on 16 vCPUs (AMD EPYC).", "r²SCAN single point with electric field gradients (10 atoms, 1,350 k-points): 22 s on 4 vCPUs (AMD EPYC).", "r²SCAN single point (10 atoms, 676 k-points): 21 s on 4 vCPUs (AMD EPYC).", "Together these used 4.7 vCPU-minutes."]}}